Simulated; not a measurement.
{"formula": "Sr12Ti8O27", "space_group": "P-1", "property": "effective masses", "method": {"name": "r²SCAN+U without spin–orbit coupling or phonons, as the bare bands' conductivity masses, averaged over each edge's carriers at 300 K", "program": "The DFT code and BoltzTraP2 26.3.1", "known_error": "We have no test on magnets, whose masses depend strongly on the functional and the U."}, "notes": ["A carrier's mass is the harmonic mean over directions.", "The distance to the next band is the least at one k-point, among the states within 0.1 eV of the edge.", "The moments are held in their order, which a real crystal may have lost at 300 K. Another order, even of nearly the same energy, can halve or double a heavy mass.", "Values are capped at 50 mₑ. A heavier mass is only rough, and the interpolation's noise can make it far too light.", "The calculated cell is nearly 8 copies of a smaller one. That folds the bands, so the next band can be the same one, brought from another wavevector.", "These masses can depend strongly on the U, and with the same U two codes differed by a quarter in one of our tests. Real carriers in such a crystal may hop as small polarons, which are left out.", "The remaining notes are on the crystal's structure and ground state.", "r²SCAN+U can choose the wrong magnetic order, or give one to a crystal that really has none.", "A U can give moments to a compound with one d electron that really has none, as it does the metal SrVO₃, and VO₂, whose ions really pair."], "caution": "Some of these results are doubtful; see the notes after them.", "values": {"electron_mass_mₑ": 2.0, "electron_masses_by_direction_mₑ": {"along a": 1.0, "at 10° from the normal to the ab plane": 1.9, "normal to the ac plane": "over 50"}, "electron_density_of_states_mass_mₑ": 3.3, "effective_density_of_conduction_states_at_300_K_per_cm3": 1.5e+20, "distance_to_the_next_conduction_band_of_its_spin_eV": 0.07, "hole_mass_mₑ": 1.1, "hole_masses_by_direction_mₑ": {"along [110]": 0.4, "at 9° from [1−10]": 5.5, "normal to the ab plane": "over 50"}, "hole_density_of_states_mass_mₑ": 3.4, "effective_density_of_valence_states_at_300_K_per_cm3": 1.6e+20, "distance_to_the_next_valence_band_of_its_spin_eV": 0.0}, "structure": {"cell": {"a": 7.874, "b": 8.79, "c": 10.513, "alpha": 94.76, "beta": 100.78, "gamma": 116.6}, "sites": [["Sr", "2i", 0.022, 0.3489, 0.3673], ["Sr", "2i", 0.1119, 0.7424, 0.9993], ["Sr", "2i", 0.2335, 0.163, 0.6321], ["Sr", "2i", 0.2522, 0.8357, 0.3612], ["Sr", "2i", 0.369, 0.2565, 0.9998], ["Sr", "2i", 0.4926, 0.6558, 0.6335], ["Ti", "2i", 0.0712, 0.0484, 0.1927], ["Ti", "2i", 0.1792, 0.4531, 0.8062], ["Ti", "2i", 0.3237, 0.5491, 0.1941], ["Ti", "2i", 0.4175, 0.9453, 0.7826], ["O", "1a", 0, 0, 0], ["O", "2i", 0.0567, 0.209, 0.8056], ["O", "2i", 0.072, 0.5481, 0.1933], ["O", "2i", 0.113, 0.4153, 0.6124], ["O", "2i", 0.1426, 0.0978, 0.3877], ["O", "2i", 0.1951, 0.955, 0.8203], ["O", "2i", 0.201, 0.3058, 0.1942], ["O", "2i", 0.2483, 0.4981, 0.0001], ["O", "2i", 0.3121, 0.7127, 0.8199], ["O", "2i", 0.3299, 0.0454, 0.1834], ["O", "2i", 0.348, 0.8999, 0.6042], ["O", "2i", 0.4017, 0.6068, 0.388], ["O", "2i", 0.4286, 0.4525, 0.8083], ["O", "2i", 0.4462, 0.8028, 0.1815]], "relaxed_in": "r²SCAN+U (U = 1.4 eV on Ti)", "starting_structure": "a guess, made by putting other elements into another crystal's structure, and relaxing or resizing it with learned potentials"}, "ground_state": {"method": "r²SCAN+U", "program": "dft", "energy_above_hull_meV_per_atom": 7, "magnetic_order": "antiferromagnetic"}, "notes_on_the_results": {"notes": ["Electrons: 1.03 mₑ along a, 1.93 at 10° from the normal to the ab plane and over 94 normal to the ac plane, with a harmonic mean of 2.00. Their density-of-states mass, with all bands and valleys, is 3.26 mₑ. At the edge's own wavevector, the next band of its spin lies 0.25 eV higher. Among the states within 0.1 eV of the edge, that vertical distance falls to about 0.07 eV.", "Holes: 0.40 mₑ along [110], 5.49 at 9° from [1−10] and over 5900 normal to the ab plane, with a harmonic mean of 1.13. Their density-of-states mass, with all bands and valleys, is 3.43 mₑ. At the edge's own wavevector, the next band of its spin lies 0.02 eV lower. Among the states within 0.1 eV of the edge, that vertical distance falls to zero.", "The gap of these bands, 0.32 eV, is well under HSE06's, 0.73, but HSE06 can overstate the gaps of such compounds, so either may be the nearer.", "The real crystal may be a metal, without these band edges.", "A check of the slopes at some points suggests that the interpolation makes the electrons about 8% too heavy.", "The remaining notes are on the crystal's structure and ground state.", "The lowest calculated mixture of competing phases rests on the fitted energy of Ti, with which that metal's compounds are usually off by 0.1 eV for each of its atoms, and seldom by over 0.3. Alloys and other metal-rich compounds of Ti are left out in r²SCAN+U, and one of them might lower the mixture."]}, "run_times": {"this_property": ["r²SCAN+U single point with band energies, 9 runs (94 atoms, 40 k-points, spin-polarised): from 2.1 min (bands at 1 k-point) to 15 min (bands at 260 k-points) on 16 vCPUs (AMD EPYC), summing to 89 min.", "BoltzTraP2, band interpolation and Boltzmann transport (94 atoms, 22 bands, 553 irreducible k-points): 19 s on 4 vCPUs (AMD EPYC).", "Together these used 24 vCPU-hours."]}}